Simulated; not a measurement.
{"formula": "AgPtF6", "space_group": "C2/m", "property": "refractive index and optical absorption", "method": {"name": "r²SCAN by independent particles, moved to HSE06's gap, without excitons, local fields, phonons or spin–orbit coupling", "program": "dft", "known_error": "We have no test on magnets, and in our tests on 54 other crystals with direct gaps over 1.2 eV, it missed the refractive index measured below the gap by 3% on average."}, "notes": ["Spin–orbit coupling, which is left out, may change the gap and this spectrum.", "The onsets share the error of HSE06's gap. We have no test on such magnets, and in our tests on 44 magnetic insulators of 3d metals HSE06 missed the measured gap by 0.7 eV on average.", "The remaining notes are on the crystal's structure and ground state.", "r²SCAN can choose the wrong magnetic order, or give one to a crystal that really has none."], "caution": "Some of these results are doubtful; see the notes after them.", "values": {"refractive_index_at_long_wavelengths": 2.36, "electronic_permittivity": 5.72, "refractive_index_at_589_nm": 0.9, "refractive_index_at_589_nm_by_polarisation": {"along c": 0.5, "along b": 0.73, "perpendicular to the bc plane": 1.45}, "birefringence_at_long_wavelengths": 0.847, "birefringence_at_589_nm": 0.95, "abbe_number": null, "onset_of_direct_absorption_at_1_per_μm_eV": 1.54, "onset_above_band_gap_eV": 0.01, "onset_of_direct_absorption_at_10_per_μm_eV": 1.59, "direct_absorption_at_589_nm_per_μm": 35, "efficiency_of_an_ideal_solar_cell_0.5_μm_thick_by_direct_absorption_percent": 31.3}, "structure": {"cell": {"a": 10.354, "b": 5.65, "c": 5.107, "beta": 127.9}, "sites": [["Ag", "2a", 0, 0, 0], ["Pt", "2d", 0, 0.5, 0.5], ["F", "4i", 0.3031, 0, 0.4629], ["F", "8j", 0.0895, 0.2562, 0.8353]], "relaxed_in": "r²SCAN", "starting_structure": "a calculated one from the Alexandria database"}, "ground_state": {"method": "r²SCAN", "program": "dft", "energy_above_hull_meV_per_atom": 25, "magnetic_order": "antiferromagnetic"}, "notes_on_the_results": {"notes": ["Every transition is moved up by 1.10 eV, which makes the least direct gap 1.54 eV, as in HSE06. That is also its band gap, to within 0.02 eV.", "The transition across r²SCAN's least direct gap is weak: its Kane energy 2|p|²/m is 0.03 eV, as a mean over polarisations. No transition at that point up to 3.0 eV higher has a mean Kane energy of 1 eV. But absorption is strong just above that gap, so the transition across the least direct gap doesn't describe the edge.", "The polarisations' onsets lie close together: their spread, from where one reaches 1 per μm to where all do, is 0.07 eV.", "Up to 9 eV, the mean ε₂, smoothed by 0.1 eV, has 6 peaks, of which the lowest in energy and the most prominent are 18 at 1.8 eV, 2.1 at 5.1 eV, 2.8 at 7.7 eV and 3.5 at 8.7 eV.", "Light of 589 nm lies above the direct gap, so the index there is the real part of a complex one, which we haven't tested and which can change fast with the wavelength. The mean index doesn't rise from 656 nm to 486, where it is 1.36 and 0.95, so it has no Abbe number.", "The mean indices, the absorption, its onsets and the efficiency are from n and k averaged over the three principal polarisations, whose permittivities are the eigenvalues of the complex tensor. The electronic permittivity is the mean of those eigenvalues in the static limit, and so needn't be the mean index squared. At 589 nm the three polarisations have indices of 0.50, 0.73 and 1.45, and coefficients 4πk/λ of 55, 49 and 0.83 per μm. Where the polarisations differ much, a real film or powder can be far from their mean, depending on its grains' size and orientation. For the first polarisation, ε₁ is negative, and a flat face would reflect 78% of the light, so the coefficient says how fast light dies away inside the crystal, and not how much of a beam is absorbed. For the second polarisation, ε₁ is negative, and a flat face would reflect 64% of the light, so the coefficient says how fast light dies away inside the crystal, and not how much of a beam is absorbed. Strong transitions at lower photon energies push at least one polarisation's ε₁ near or below zero there. Local fields and those transitions' lifetimes would move and weaken that resonance, so the values at this wavelength are only rough.", "Sunlight (AM1.5G) offers 27.8 mA/cm² above the band gap of 1.53 eV, of which a film 500 nm thick on a mirror, with no reflection at its front, absorbs 27.5. With only the radiative loss of a perfect absorber with that gap, a film's efficiency would be 31.3%. That is as uncertain as the absorption near the edge.", "The shift exceeds the gap that it corrects, so the strength of the absorption near the edge is uncertain. Where that absorption is strong, the index is uncertain too, even at long wavelengths. In a magnet one shift for all transitions is crude, and those within an ion's own shell, which colour many such crystals, are missing. If p, d or f levels of Pt form a band edge, spin–orbit coupling mixes them, which can brighten a weak or forbidden transition, though not one that parity forbids.", "The remaining notes are on the crystal's structure and ground state.", "The crystal's relaxation moved far from the starting structure.", "The crystal lies 25 meV per atom above another structure of this formula, one built by analogy with a form of CuPtF₆, in space group P-1.", "Without a U, the gap in r²SCAN of a compound with moments on an open d shell can be several times too narrow."]}, "run_times": {"this_property": ["HSE06 single point with band energies (16 atoms, 36 k-points, bands at 7 k-points, spin-polarised): 30 s on 16 vCPUs (AMD EPYC).", "r²SCAN single point with independent-particle optics (16 atoms, 160 k-points, 40-point k-mesh for the optics, 139 bands, k·p interpolation between the k-points, spin-polarised): 34 s on 16 vCPUs (AMD EPYC).", "r²SCAN single point with independent-particle optics (16 atoms, 160 k-points, 1 k-point for the optics, 29 empty bands, spin-polarised): 47 s on 16 vCPUs (AMD EPYC).", "Together these used 30 vCPU-minutes."]}}